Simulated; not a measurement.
{"formula": "NbPt12Al3", "space_group": "P4/mmm", "property": "Bader charges", "method": {"name": "r²SCAN, with Bader's analysis of the density", "program": "our DFT code", "known_error": "In our tests on over 100 crystals, our DFT code's and VASP's mean charges of an element differed by 0.01 e in the median, and by about 0.3 e at most, in perchlorates, where our DFT code's match a calculation with all the electrons."}, "notes": ["Sites are numbered by element in the order of the structure's list, and are given only where an element's atoms differ by 0.05 e or more.", "A Bader charge is not an oxidation state: in a salt it's usually smaller, and in an alloy it also counts how the atoms share the space.", "Our own script averages the atoms' charges, and gives any maximum of the density on a bond between two like atoms of a non-metal or metalloid to those atoms.", "Electrons between the atoms, as in an electride, count as an atom's unless the density has a maximum there.", "The values leave out spin–orbit coupling."], "values": {"mean_charges_e": {"Nb": 1.75, "Pt": -0.68, "Al": 2.13}, "charges_of_unlike_sites_e": {"Pt1": -0.55, "Pt2": -0.69, "Pt3": -0.73, "Pt4": -0.57, "Pt5": -0.79}, "mean_basin_volumes_Å3": {"Nb": 11.3, "Pt": 17.7, "Al": 5.4}}, "structure": {"cell": {"a": 3.917, "c": 15.612}, "sites": [["Nb", "1a", 0, 0, 0], ["Pt", "1c", 0.5, 0.5, 0], ["Pt", "1d", 0.5, 0.5, 0.5], ["Pt", "2h", 0.5, 0.5, 0.2508], ["Pt", "4i", 0, 0.5, 0.1257], ["Pt", "4i", 0, 0.5, 0.3763], ["Al", "1b", 0, 0, 0.5], ["Al", "2g", 0, 0, 0.259]], "relaxed_in": "r²SCAN", "starting_structure": "a calculated one from the Alexandria database"}, "ground_state": {"method": "r²SCAN", "program": "our DFT code", "energy_above_hull_meV_per_atom": 2, "magnetic_order": "none"}, "run_times": {"this_property": ["Our DFT code, r²SCAN single point with Bader charges (16 atoms, 864 k-points): 20 s on 16 vCPUs (AMD EPYC)."]}}